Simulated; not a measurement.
{"formula": "Ag8AuTe6", "space_group": "R-3", "property": "plasma frequency and Fermi velocity", "method": {"name": "r²SCAN+rVV10", "program": "The DFT code and BoltzTraP2 26.3.1", "known_error": "In our tests on 28 metals, its plasma frequencies missed the measured ones by 13% in the median and were mostly too high, most of all in the magnets Fe and FeSn, at 1.7 and 2.6 times the measured."}, "notes": ["BoltzTraP2 interpolated the bands from 2091 irreducible k-points. The sums over the Fermi surface are at 300 K, without spin–orbit coupling. The plasma frequency is Drude's, unscreened. All electrons are taken to have one mean free path λ, which isn't calculated. Correlations that make electrons heavier are left out."], "values": {"plasma_frequency_eV": 2.7, "rms_fermi_velocity_1e5_m_per_s": 4.27, "resistivity_times_mean_free_path_1e-16_ohm_m2": 30.4, "lowest_plasma_frequency_eV": 0.85, "highest_plasma_frequency_eV": 3.25, "resistivity_times_mean_free_path_along_best_axis_1e-16_ohm_m2": 21.0, "resistivity_times_mean_free_path_along_worst_axis_1e-16_ohm_m2": 300}, "structure": {"cell": {"a": 7.378, "c": 22.991}, "sites": [["Ag", "6c", 0, 0, 0.4289], ["Ag", "18f", 0.0364, 0.261, 0.1441], ["Au", "3a", 0, 0, 0], ["Te", "18f", 0.0192, 0.6454, 0.3992]], "relaxed_in": "r²SCAN+rVV10", "starting_structure": "a calculated one from the Alexandria database"}, "ground_state": {"method": "r²SCAN+rVV10", "program": "dft", "energy_above_hull_meV_per_atom": 74, "magnetic_order": "none"}, "notes_on_the_results": {"notes": ["The plasma frequency is 3.25 eV in the ab plane and 0.85 along c, with a root mean square of 2.70. On their own k-mesh, these sums have 0.37 states per eV and atom at the Fermi level.", "The resistivity times λ is 21.0 × 10⁻¹⁶ Ω m² in the ab plane and 300 along c, with a harmonic mean of 30.4."]}, "run_times": {"this_property": ["r²SCAN+rVV10 single point with band energies, 11 runs (15 atoms, 162 k-points): from 23 s (bands at 36 k-points) to 2.5 min (bands at 697 k-points) on 16 vCPUs (Intel Xeon), summing to 16 min.", "BoltzTraP2, band interpolation and Boltzmann transport, 5 runs (15 atoms, 4 bands): from 2 s (114 irreducible k-points) to 26 s (2,091 irreducible k-points) on 4 vCPUs (AMD EPYC), summing to 41 s.", "Together these used 4.3 vCPU-hours."]}}